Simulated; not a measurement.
{"formula": "K2(OH)Br", "space_group": "P2_1/m", "property": "Seebeck coefficient against doping and temperature", "of": {"carriers": "electrons"}, "method": {"name": "Boltzmann equation at a constant relaxation time, on r²SCAN's bands with spin–orbit coupling", "program": "The DFT code and BoltzTraP2 26.3.1", "known_error": "In our only tests with gaps over 1 eV in r²SCAN, on three oxides and TiCoSb, whose gaps reach 2.2 eV, it fell short of all 14 measured coefficients, typically by a third."}, "notes": ["BoltzTraP2 interpolated the bands from 137 k-points that symmetry leaves distinct, and misses further points near the edges by about 1 meV.", "Each mass is that of one parabolic band with as many electrons and the same conductivity or Seebeck coefficient.", "The values without an axis are for grains of all orientations side by side. In so low a symmetry the axes are the conductivity's principal ones, which are found anew at each doping and temperature.", "While one sign of carrier conducts, the coefficient depends on how the relaxation time changes with energy, and not on its length. The second set of values has scattering in proportion to the density of states, which in doped crystals missed measurements by more, nearly always falling short, and sometimes had the wrong sign.", "The highest power factor is sought among the dopings of 10¹⁷ to 10²¹ per cm³ that give the coefficient the carriers' own sign, and leave the Fermi level within 0.5 eV of the gap.", "Doping only moves the Fermi level in the static crystal's bands, which is crude at 10²¹ per cm³. Phonon drag and polarons are left out, and whether the crystal can be so doped or so heated isn't calculated.", "The remaining notes are on the crystal's structure and ground state.", "The gap in r²SCAN is typically 20 to 30% too narrow, by our tests."], "caution": "Some of these results are doubtful; see the notes after them.", "values": {"net_doping_per_cm3": [1e+18, 1e+19, 1e+20, 1e+21], "seebeck_coefficient_microvolt_per_K": {"300 K": [-385, -196, -60, null], "600 K": [-475, -280, -111, null], "900 K": [-528, -332, -151, null]}, "seebeck_coefficient_with_scattering_by_density_of_states_microvolt_per_K": {"300 K": [-336, -154, -38, null], "600 K": [-426, -233, -76, null], "900 K": [-478, -283, -109, null]}, "seebeck_coefficient_by_axis_microvolt_per_K": {"best conducting": {"300 K": [-385, -196, -60, null], "600 K": [-475, -280, -111, null], "900 K": [-529, -333, -152, null]}, "second": {"300 K": [-385, -196, -60, null], "600 K": [-475, -280, -111, null], "900 K": [-528, -332, -151, null]}, "third": {"300 K": [-384, -195, -60, null], "600 K": [-474, -279, -110, null], "900 K": [-528, -331, -150, null]}}, "conductivity_over_relaxation_time_1e18_per_ohm_m_s": {"300 K": [0.065, 0.64, 6.1, null], "600 K": [0.063, 0.63, 6.0, null], "900 K": [0.061, 0.61, 5.9, null]}, "conductivity_over_relaxation_time_by_axis_1e18_per_ohm_m_s": {"best conducting": {"300 K": [0.066, 0.66, 6.3, null], "600 K": [0.064, 0.64, 6.2, null], "900 K": [0.063, 0.63, 6.1, null]}, "second": {"300 K": [0.064, 0.64, 6.1, null], "600 K": [0.063, 0.62, 6.0, null], "900 K": [0.061, 0.61, 5.9, null]}, "third": {"300 K": [0.063, 0.63, 6.0, null], "600 K": [0.061, 0.61, 5.9, null], "900 K": [0.06, 0.59, 5.7, null]}}, "fermi_level_above_the_conduction_band_bottom_eV": {"300 K": [-0.05, 0.02, 0.17, null], "600 K": [-0.15, -0.03, 0.16, null], "900 K": [-0.28, -0.1, 0.14, null]}, "conductivity_mass_in_electron_masses": {"300 K": [0.44, 0.44, 0.46, null], "600 K": [0.45, 0.45, 0.47, null], "900 K": [0.46, 0.46, 0.48, null]}, "seebeck_mass_in_electron_masses": {"300 K": [0.43, 0.43, 0.44, null], "600 K": [0.43, 0.43, 0.44, null], "900 K": [0.44, 0.44, 0.44, null]}, "highest_power_factor_over_relaxation_time_1e10_W_per_m_K2_s": {"300 K": 2.7, "600 K": 7.5, "900 K": 14}, "doping_at_that_power_factor_per_cm3": {"300 K": 3e+19, "600 K": 7e+19, "900 K": 1e+20}, "seebeck_coefficient_at_that_power_factor_microvolt_per_K": {"300 K": -130, "600 K": -132, "900 K": -136}, "gap_of_these_bands_eV": 4.28}, "structure": {"cell": {"a": 6.71, "b": 4.248, "c": 8.47, "beta": 108.15}, "sites": [["K", "2e", 0.205, 0.25, 0.3818], ["K", "2e", 0.2098, 0.25, 0.966], ["O", "2e", 0.8135, 0.25, 0.8281], ["H", "2e", 0.6622, 0.25, 0.7887], ["Br", "2e", 0.6784, 0.25, 0.3]], "relaxed_in": "r²SCAN", "starting_structure": "a calculated one from the Materials Project"}, "ground_state": {"method": "r²SCAN", "program": "dft", "energy_above_hull_meV_per_atom": 3, "magnetic_order": "none"}, "notes_on_the_results": {"notes": ["The bands have a gap of 4.28 eV, against a gap of 4.29 eV without spin–orbit coupling.", "Within 0.3 eV of their bottom, the conduction bands have minima at Γ (one valley).", "A null Seebeck coefficient at one doping is where the Fermi level would lie over 0.5 eV beyond the gap, which wasn't calculated."]}, "run_times": {"this_property": ["r²SCAN+SOC single point with band energies, 3 runs (10 atoms, 36 k-points): from 7 s (bands at 56 k-points) to 15 s (bands at 46 k-points) on 16 vCPUs, summing to 31 s.", "BoltzTraP2, band interpolation and Boltzmann transport (10 atoms, 8 bands, 137 irreducible k-points): 6 s on 4 vCPUs (Intel Xeon).", "BoltzTraP2, band interpolation and search for valleys (10 atoms, 8 bands, 137 irreducible k-points): 2 s on 4 vCPUs (Intel Xeon).", "Together these used 8.8 vCPU-minutes."]}}